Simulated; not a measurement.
{"formula": "Ba2Rh3PdSn4", "space_group": "P-4m2", "property": "plasma frequency and Fermi velocity", "method": {"name": "r²SCAN", "program": "The DFT code and BoltzTraP2 26.3.1", "known_error": "In our tests on 28 metals, its plasma frequencies missed the measured ones by 13% in the median and were mostly too high, most of all in the magnets Fe and FeSn, at 1.7 and 2.6 times the measured."}, "notes": ["BoltzTraP2 interpolated the bands from 594 irreducible k-points. The sums over the Fermi surface are at 300 K, without spin–orbit coupling. The plasma frequency is Drude's, unscreened. All electrons are taken to have one mean free path λ, which isn't calculated. Correlations that make electrons heavier are left out."], "values": {"plasma_frequency_eV": 3.74, "rms_fermi_velocity_1e5_m_per_s": 4.19, "resistivity_times_mean_free_path_1e-16_ohm_m2": 15.8, "lowest_plasma_frequency_eV": 2.05, "highest_plasma_frequency_eV": 4.34, "resistivity_times_mean_free_path_along_best_axis_1e-16_ohm_m2": 11.7, "resistivity_times_mean_free_path_along_worst_axis_1e-16_ohm_m2": 51.8}, "structure": {"cell": {"a": 4.732, "c": 10.572}, "sites": [["Ba", "2g", 0, 0.5, 0.2437], ["Rh", "1a", 0, 0, 0], ["Rh", "2g", 0, 0.5, 0.6249], ["Pd", "1b", 0.5, 0.5, 0], ["Sn", "1c", 0.5, 0.5, 0.5], ["Sn", "1d", 0, 0, 0.5], ["Sn", "2g", 0, 0.5, 0.8801]], "relaxed_in": "r²SCAN", "starting_structure": "a calculated one from the Alexandria database"}, "ground_state": {"method": "r²SCAN", "program": "dft", "energy_above_hull_meV_per_atom": 31, "magnetic_order": "none"}, "notes_on_the_results": {"notes": ["The plasma frequency is 4.34 eV in the ab plane and 2.05 along c, with a root mean square of 3.74. On their own k-mesh, these sums have 0.72 states per eV and atom at the Fermi level.", "The resistivity times λ is 11.7 × 10⁻¹⁶ Ω m² in the ab plane and 51.8 along c, with a harmonic mean of 15.8."]}, "run_times": {"this_property": ["r²SCAN single point with band energies (10 atoms, 196 k-points, bands at 40 k-points): 30 s on 4 vCPUs (AMD EPYC).", "r²SCAN single point with band energies, 6 runs (10 atoms, 196 k-points): from 19 s (bands at 105 k-points) to 49 s (bands at 320 k-points) on 16 vCPUs, summing to 3.3 min.", "BoltzTraP2, band interpolation and Boltzmann transport, 4 runs (10 atoms, 9 bands): from 3 s (40 irreducible k-points) to 6 s (594 irreducible k-points) on 4 vCPUs (Intel Xeon), summing to 17 s.", "Together these used 56 vCPU-minutes."]}}